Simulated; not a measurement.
{"formula": "La2Ni4SnSb3", "space_group": "P-4m2", "property": "electric field gradients and quadrupole couplings", "method": {"name": "r²SCAN", "program": "our DFT code", "known_error": "In our tests on 74 crystals, 83 quadrupole couplings of various elements lay typically 10% from the measured ones, and within 25% four times in five, though small ones can be far off."}, "notes": ["The gradients are for atoms at rest. Vzz is the tensor's principal value of largest size. A coupling is the size of eQVzz/h, for the isotope's tabulated quadrupole moment Q (Stone, IAEA, INDC(NDS)-0833, 2021). A site's number counts its element's sites in the structure's order.", "Spin–orbit coupling is left out, which can move the gradients at and beside Sn and Sb. In our tests it moved some heavy elements' by next to nothing, and Bi's in Bi₂Se₃ by over half."], "caution": "Some of these results are doubtful; see the notes after them.", "structure": {"cell": {"a": 4.451, "c": 10.166}, "sites": [["La", "2g", 0, 0.5, 0.2388], ["Ni", "1a", 0, 0, 0], ["Ni", "1b", 0.5, 0.5, 0], ["Ni", "2g", 0, 0.5, 0.6252], ["Sn", "1c", 0.5, 0.5, 0.5], ["Sb", "1d", 0, 0, 0.5], ["Sb", "2g", 0, 0.5, 0.8742]], "relaxed_in": "r²SCAN", "starting_structure": "a calculated one from the Alexandria database"}, "values": {"sites": {"La": {"Vzz_1e21_V_per_m2": 3.11, "asymmetry": 0.78, "isotope": "139La", "quadrupole_coupling_size_MHz": 15.5, "highest_NQR_line_MHz": 3.1}, "Ni1": {"Vzz_1e21_V_per_m2": -0.15, "asymmetry": 0.0, "isotope": "61Ni", "quadrupole_coupling_size_MHz": 0.606, "highest_NQR_line_MHz": 0.303}, "Ni2": {"Vzz_1e21_V_per_m2": -0.43, "asymmetry": 0.0, "isotope": "61Ni", "quadrupole_coupling_size_MHz": 1.67, "highest_NQR_line_MHz": 0.836}, "Ni3": {"Vzz_1e21_V_per_m2": -1.34, "asymmetry": 0.94, "isotope": "61Ni", "quadrupole_coupling_size_MHz": 5.24, "highest_NQR_line_MHz": 2.98}, "Sn": {"Vzz_1e21_V_per_m2": -18.3, "asymmetry": 0.0}, "Sb1": {"Vzz_1e21_V_per_m2": -18.2, "asymmetry": 0.0, "Vzz_axis": "along c", "isotope": "121Sb", "quadrupole_coupling_size_MHz": 238, "highest_NQR_line_MHz": 71.5}, "Sb2": {"Vzz_1e21_V_per_m2": 2.09, "asymmetry": 0.23, "Vzz_axis": "along c (towards a neighbouring Ni)", "isotope": "121Sb", "quadrupole_coupling_size_MHz": 27.4, "highest_NQR_line_MHz": 8.15}}}, "ground_state": {"method": "r²SCAN", "program": "our DFT code", "energy_above_hull_meV_per_atom": 6, "magnetic_order": "none"}, "notes_on_the_results": {"notes": ["By Löwdin's projections, Sb1's p orbital along the axis of Vzz holds 1.31 electrons, and the two across it 1.10 each on average; Sb2's p orbital along the axis of Vzz holds 1.24 electrons, and the two across it 1.26 each on average. These counts move charge from anions to cations, so they compare only between sites with like neighbours, and to about 0.03 electron. In our tests such counts followed large changes of a gradient, but not always those of about 10%.", "The gradient at Ni1, Ni2 and Ni3 is less sure than the known error says. In our repeats of gradients over 0.3 × 10²¹ V/m² that passed our other checks, our DFT code's and VASP's sizes differed by over a quarter at 17 of 48 sites of Ni and 12 of 44 of Ir, against 4% of all others.", "At La, Ni1, Ni2, Ni3 and Sn, a coarser mesh of k-points may change the gradient by up to a quarter, or by 0.04 × 10²¹ V/m² where it is small.", "Where the asymmetry is near 1, Vzz's sign and axis say little."]}, "run_times": {"this_property": ["Our DFT code, r²SCAN single point with electric field gradients, 2 runs (10 atoms): 27 s (968 k-points) and 50 s (1,960 k-points) on 16 vCPUs (AMD EPYC).", "Our DFT code, r²SCAN single point (10 atoms, 432 k-points): 60 s on 4 vCPUs (AMD EPYC).", "Together these used 25 vCPU-minutes."]}}